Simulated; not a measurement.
{"material": "amorphous SiO₂/largely crystalline HfO₂ with an oxide layer of 50% P and 50% U", "family": "dipole layers between amorphous silica and largely crystalline hafnia", "design": {"dopant": "U", "codopant": "P", "share": 50}, "added_cations_1e14_per_cm2": {"P": 3.63, "U": 3.63}, "method": "Learned potentials made this structure. NEP89 quenched the two films, and PET-MAD relaxed them, and then, with every mass set to 25 u, melted the middle of the stack at 5000 K, held it at 3200 K for 4.5 ps, cooled it to 1400 K in 9 ps and then to 100 K, and relaxed it. r²SCAN at 500 eV (PAW, Γ point, dipole correction) then relaxed it for up to 12 steps, towards 0.12 eV/Å. Atoms tagged 0 stayed where the potentials put them, and those tagged 2 moved as one body. The undoped stacks' and crystalline oxides' values were calculated beforehand in the DFT code, with the same PAW files. A threshold shift is the vacuum step of a blank, which is the same stack with a layer of HfO₂, less this stack's. In trials with P alone, no chain of bonds joined the silica to the hafnia in 3 of 16 cells. The shift of such a cell is that of two separate faces with the oxide between them, and not of a bonded gate stack.", "check_against_measurements": "This method missed its check: for six elements, differences between mean shifts were 0.32 V off, where 0.25 was allowed and predicting no change gives 0.44. That supports a large change's direction, and not its size. The other quantities are unchecked. No measured shift was compared for P. No measured shift was compared for U.", "limits": "There is no silicon channel, gate metal or fixed charge, and the layer was put at the interface by hand. The potentials have no explicit long-range electrostatics. PET-MAD's energies favour large dipoles more than r²SCAN's do, so it probably exaggerates differences between layers. The slab's free faces can set its gap. The melt's height is fixed by an assumed volume for each oxide, which the added thickness mostly repeats.", "note": "This is one small glass. Its step scatters from glass to glass by 0.6 to 1.2 V, depending on the layer, so only the mean of many is a prediction. A state's shares are as the DFT code divides it among the atoms, and another division would give other shares.", "zero_of_the_shifts": "The blank only adds HfO₂ to HfO₂, which should shift nothing, yet its vacuum step lies 0.26 ± 0.05 V from that of the stack with no layer, for an unknown cause. So the zero of these shifts is unsure by about that much, and those from the blank were mostly more negative than the measured ones.", "threshold_shift_of_all_cells_V": {"mean": -0.467, "standard_error": 0.073, "cells": 119, "mean_from_the_stack_with_no_layer": -0.19}, "r2SCAN": {"vacuum_step_hafnia_less_silica_eV": 0.003, "slab_gap_eV": 1.066, "highest_filled_state_shares": {"O": 0.94, "Si": 0.0, "Hf": 0.06, "U": 0.01, "P": 0.0}, "lowest_empty_state_shares": {"O": 0.08, "Si": 0.0, "Hf": 0.0, "U": 0.92, "P": 0.0}, "threshold_shift_V": -1.105, "largest_force_left_eV_per_angstrom": 0.089, "dopants": {"P": {"effective_coordination_number": 3.97, "oxygen_bond_angstrom": 1.533, "share_of_its_oxygens_on_Si": 0.25, "share_of_its_oxygens_on_Hf": 0.38}, "U": {"effective_coordination_number": 5.0, "oxygen_bond_angstrom": 2.047, "share_of_its_oxygens_on_Si": 0.12, "share_of_its_oxygens_on_Hf": 0.5}}, "Si_O_Si_bridges": 43, "oxygens_on_one_Si": 10, "O_O_bonds": 0}, "structure_from_the_learned_potentials": {"cell_angstrom": [10.5, 10.5, 30.0], "elements": "O Si O Si O O Si Si O Si O Si O O O O Si O O O O Si Si O O O Si O O O O O Si O O O O Si O O O O Si O O Si Si Si O O O Si O O Si O O O O O O Si Si O O O O O Si Si Si Si O O O O O Hf O Hf O Hf O O O O Hf O O O Hf O O O Hf Hf O O O O O Hf O O O Hf O O O O O Hf Hf Hf Hf Hf Hf O O Hf O O O O Hf Hf O Hf O O Hf O Hf O O O O Hf Hf Hf O O O O O U P O P O U O O O P O O O O O O O O O O P O O U U O O O O", "tags": "110001111000001110101000011001101010100010010100000011001001111111111100121211121111221212211211111221221222122112122122212212122222111122121211111111111111111111111111111111", "positions_angstrom": [[0.355, 7.133, 12.175], [6.771, 1.051, 10.439], [5.775, 4.204, 5.344], [0.482, 7.724, 5.987], [7.397, 4.171, 7.354], [2.706, 3.62, 9.786], [4.412, 10.377, 11.71], [5.362, 5.518, 11.98], [6.556, 4.372, 11.986], [7.151, 4.893, 5.907], [1.87, 5.605, 8.222], [2.647, 4.184, 8.233], [4.549, 8.046, 6.245], [10.038, 4.964, 7.218], [6.855, 2.35, 9.439], [7.49, 5.134, 9.73], [6.581, 6.46, 9.505], [0.224, 9.252, 5.443], [7.66, 7.676, 9.483], [6.677, 8.81, 7.358], [5.429, 1.087, 11.328], [1.114, 0.074, 5.895], [10.056, 5.0, 5.587], [2.691, 8.866, 8.148], [0.391, 0.531, 7.264], [1.164, 4.775, 11.557], [2.622, 4.061, 11.376], [0.072, 7.45, 7.563], [1.223, 1.496, 5.114], [10.26, 6.023, 9.75], [0.291, 1.431, 11.848], [8.544, 4.627, 5.083], [2.665, 9.238, 9.686], [0.797, 4.043, 5.107], [2.715, 3.04, 12.62], [3.434, 2.932, 5.398], [6.791, 10.2, 9.564], [5.918, 7.465, 6.876], [4.088, 4.281, 7.497], [10.306, 6.548, 5.105], [3.89, 5.026, 11.58], [8.363, 1.619, 7.448], [0.286, 5.98, 8.243], [9.0, 3.296, 10.99], [2.669, 10.062, 5.949], [7.954, 4.524, 11.166], [9.507, 0.617, 8.071], [7.537, 9.067, 8.704], [5.611, 6.534, 8.168], [2.092, 7.518, 5.935], [8.942, 9.605, 8.176], [4.738, 3.371, 6.301], [8.081, 0.987, 11.419], [9.839, 1.28, 9.495], [7.131, 2.637, 7.838], [1.788, 3.089, 7.36], [8.974, 5.536, 11.942], [5.706, 2.26, 7.071], [6.842, 6.506, 5.939], [9.392, 1.961, 18.92], [4.107, 9.58, 10.298], [9.443, 1.748, 10.971], [7.627, 5.446, 17.503], [5.686, 6.62, 10.827], [3.767, 8.241, 19.063], [2.975, 0.513, 12.2], [6.572, 2.682, 16.108], [1.655, 10.462, 10.045], [1.472, 0.352, 11.624], [10.446, 5.785, 11.335], [1.808, 2.898, 5.723], [3.081, 8.616, 6.583], [3.32, 6.722, 15.696], [1.965, 9.026, 24.913], [0.119, 5.502, 19.259], [5.465, 9.023, 24.909], [9.144, 1.462, 16.348], [0.23, 6.948, 20.679], [9.003, 7.891, 20.7], [3.716, 2.626, 24.475], [1.972, 0.401, 21.183], [3.89, 1.506, 20.898], [5.332, 6.245, 13.399], [3.808, 5.552, 19.348], [3.718, 4.096, 23.084], [7.218, 4.094, 23.093], [5.322, 4.16, 19.729], [1.974, 6.582, 24.858], [3.427, 3.093, 19.831], [0.215, 4.098, 23.097], [7.215, 2.621, 24.48], [6.436, 5.17, 16.382], [5.568, 0.202, 21.241], [8.965, 6.582, 24.865], [3.744, 6.909, 20.783], [10.487, 1.334, 20.709], [1.228, 1.933, 15.135], [5.506, 8.029, 20.951], [1.991, 8.127, 20.985], [1.969, 3.774, 24.905], [7.22, 1.369, 22.894], [2.787, 2.994, 14.611], [3.724, 6.624, 22.899], [0.208, 1.372, 22.899], [0.353, 9.806, 16.144], [5.468, 5.213, 23.381], [0.213, 9.344, 23.099], [7.218, 6.622, 22.902], [1.992, 5.541, 21.162], [3.714, 9.344, 23.092], [8.964, 3.773, 24.913], [9.277, 3.981, 19.779], [7.799, 2.078, 17.666], [3.717, 7.875, 24.486], [1.987, 4.451, 19.254], [0.215, 7.877, 24.493], [8.966, 5.214, 23.389], [4.987, 3.656, 17.72], [5.467, 1.33, 24.845], [7.216, 7.874, 24.489], [3.714, 1.369, 22.893], [8.88, 0.194, 21.248], [7.218, 9.341, 23.095], [5.467, 6.58, 24.859], [2.101, 9.48, 19.464], [0.214, 2.626, 24.483], [8.928, 2.712, 21.319], [5.466, 10.458, 23.376], [0.218, 6.624, 22.907], [8.964, 9.025, 24.917], [1.964, 10.461, 23.382], [5.463, 3.772, 24.906], [7.279, 6.934, 20.716], [7.2, 3.177, 19.458], [8.844, 9.408, 17.695], [8.841, 5.416, 21.21], [1.964, 1.334, 24.85], [8.964, 10.461, 23.383], [7.299, 1.577, 20.83], [1.969, 5.214, 23.383], [6.853, 0.69, 18.928], [8.962, 1.331, 24.856], [6.927, 8.285, 18.948], [5.521, 5.497, 21.266], [6.065, 8.148, 15.349], [4.563, 7.939, 14.357], [3.746, 0.112, 16.316], [5.017, 9.374, 12.791], [5.586, 3.829, 16.331], [2.053, 7.978, 10.6], [0.554, 1.26, 16.993], [0.946, 9.454, 12.351], [8.532, 6.683, 17.036], [2.666, 7.706, 13.035], [2.048, 5.913, 16.013], [0.819, 6.88, 15.934], [4.545, 3.965, 15.236], [2.544, 0.054, 17.286], [5.022, 10.212, 17.053], [2.127, 5.331, 17.392], [6.956, 5.686, 18.998], [5.513, 2.707, 21.162], [3.466, 9.573, 15.197], [0.642, 0.278, 19.01], [1.889, 4.797, 14.962], [1.567, 8.059, 12.092], [0.725, 8.075, 18.788], [3.877, 0.2, 19.384], [5.508, 9.475, 19.158], [9.974, 8.193, 16.997], [1.352, 2.828, 17.761], [8.565, 4.121, 17.639], [0.686, 3.212, 20.298], [3.833, 1.478, 15.641]]}, "structure_after_r2SCAN": {"cell_angstrom": [10.5, 10.5, 30.0], "elements": "O Si O Si O O Si Si O Si O Si O O O O Si O O O O Si Si O O O Si O O O O O Si O O O O Si O O O O Si O O Si Si Si O O O Si O O Si O O O O O O Si Si O O O O O Si Si Si Si O O O O O Hf O Hf O Hf O O O O Hf O O O Hf O O O Hf Hf O O O O O Hf O O O Hf O O O O O Hf Hf Hf Hf Hf Hf O O Hf O O O O Hf Hf O Hf O O Hf O Hf O O O O Hf Hf Hf O O O O O U P O P O U O O O P O O O O O O O O O O P O O U U O O O O", "tags": "110001111000001110101000011001101010100010010100000011001001111111111100121211121111221212211211111221221222122112122122212212122222111122121211111111111111111111111111111111", "positions_angstrom": [[0.25, 7.242, 12.114], [6.759, 1.054, 10.425], [5.775, 4.204, 5.344], [0.482, 7.724, 5.987], [7.397, 4.171, 7.354], [2.714, 3.662, 9.789], [4.375, 10.452, 11.688], [5.316, 5.638, 12.032], [6.504, 4.483, 12.06], [7.151, 4.893, 5.907], [1.87, 5.605, 8.222], [2.647, 4.184, 8.233], [4.549, 8.046, 6.245], [10.038, 4.964, 7.218], [6.852, 2.354, 9.428], [7.428, 5.132, 9.762], [6.554, 6.475, 9.522], [0.224, 9.252, 5.443], [7.65, 7.676, 9.481], [6.677, 8.81, 7.358], [5.408, 1.136, 11.289], [1.114, 0.074, 5.895], [10.056, 5.0, 5.587], [2.691, 8.866, 8.148], [0.391, 0.531, 7.264], [1.154, 4.909, 11.501], [2.589, 4.151, 11.36], [0.072, 7.45, 7.563], [1.223, 1.496, 5.114], [10.192, 6.041, 9.72], [0.264, 1.504, 11.815], [8.544, 4.627, 5.083], [2.637, 9.292, 9.668], [0.797, 4.043, 5.107], [2.573, 3.102, 12.571], [3.434, 2.932, 5.398], [6.779, 10.2, 9.554], [5.918, 7.465, 6.876], [4.088, 4.281, 7.497], [10.306, 6.548, 5.105], [3.859, 5.089, 11.636], [8.363, 1.619, 7.448], [0.286, 5.98, 8.243], [8.913, 3.317, 11.03], [2.669, 10.062, 5.949], [7.892, 4.565, 11.218], [9.507, 0.617, 8.071], [7.537, 9.067, 8.704], [5.611, 6.534, 8.168], [2.092, 7.518, 5.935], [8.942, 9.605, 8.176], [4.738, 3.371, 6.301], [8.061, 0.976, 11.408], [9.803, 1.317, 9.488], [7.131, 2.637, 7.838], [1.788, 3.089, 7.36], [8.937, 5.583, 11.943], [5.706, 2.26, 7.071], [6.842, 6.506, 5.939], [9.104, 2.329, 18.679], [4.071, 9.626, 10.293], [9.395, 1.784, 10.968], [7.268, 5.797, 17.366], [5.64, 6.678, 10.82], [3.408, 8.565, 18.971], [2.941, 0.605, 12.147], [6.247, 3.026, 15.959], [1.632, 10.528, 9.998], [1.446, 0.438, 11.574], [10.388, 5.855, 11.311], [1.808, 2.898, 5.723], [3.081, 8.616, 6.583], [3.004, 6.942, 15.594], [1.595, 9.354, 24.78], [-0.244, 5.838, 19.108], [5.096, 9.352, 24.776], [8.775, 1.741, 16.189], [-0.133, 7.256, 20.573], [8.651, 8.218, 20.578], [3.346, 2.955, 24.342], [1.605, 0.735, 21.056], [3.508, 1.838, 20.767], [5.272, 6.453, 13.402], [3.444, 5.875, 19.2], [3.348, 4.424, 22.952], [6.848, 4.423, 22.961], [4.962, 4.48, 19.602], [1.604, 6.911, 24.725], [3.067, 3.429, 19.711], [-0.155, 4.427, 22.964], [6.845, 2.95, 24.347], [6.056, 5.513, 16.265], [5.195, 0.521, 21.084], [8.595, 6.91, 24.732], [3.372, 7.216, 20.652], [10.131, 1.668, 20.586], [0.888, 2.22, 15.067], [5.154, 8.363, 20.816], [1.613, 8.45, 20.881], [1.599, 4.103, 24.772], [6.85, 1.698, 22.761], [2.484, 3.222, 14.546], [3.354, 6.952, 22.766], [-0.162, 1.701, 22.766], [0.015, 10.048, 15.977], [5.098, 5.541, 23.249], [-0.157, 9.673, 22.967], [6.848, 6.951, 22.77], [1.626, 5.863, 21.015], [3.344, 9.672, 22.96], [8.594, 4.102, 24.78], [8.912, 4.332, 19.618], [7.433, 2.382, 17.533], [3.347, 8.203, 24.353], [1.625, 4.763, 19.119], [-0.155, 8.206, 24.36], [8.596, 5.542, 23.256], [4.64, 3.947, 17.589], [5.097, 1.658, 24.712], [6.846, 8.203, 24.356], [3.344, 1.697, 22.761], [8.52, 0.538, 21.096], [6.848, 9.67, 22.962], [5.097, 6.908, 24.726], [1.744, 9.793, 19.37], [-0.156, 2.954, 24.35], [8.57, 3.036, 21.135], [5.097, 10.786, 23.243], [-0.152, 6.953, 22.775], [8.594, 9.354, 24.784], [1.594, 10.79, 23.249], [5.093, 4.1, 24.773], [6.938, 7.257, 20.602], [6.844, 3.482, 19.298], [8.577, 9.69, 17.564], [8.479, 5.742, 21.067], [1.594, 1.662, 24.717], [8.594, 10.79, 23.25], [6.93, 1.909, 20.71], [1.599, 5.543, 23.25], [6.558, 0.986, 18.809], [8.592, 1.659, 24.723], [6.59, 8.643, 18.828], [5.154, 5.827, 21.119], [5.763, 8.402, 15.438], [4.359, 8.092, 14.358], [3.449, 0.37, 16.188], [4.943, 9.458, 12.789], [5.248, 4.152, 16.209], [1.979, 8.039, 10.552], [0.154, 1.571, 16.903], [0.904, 9.543, 12.299], [8.147, 7.04, 16.871], [2.58, 7.754, 12.969], [1.695, 6.161, 15.849], [0.502, 7.149, 15.707], [4.203, 4.265, 15.116], [2.21, 0.347, 17.094], [4.717, 10.551, 16.972], [1.721, 5.588, 17.23], [6.618, 6.023, 18.866], [5.146, 3.03, 21.021], [3.271, 9.748, 15.113], [0.298, 0.598, 18.886], [1.568, 5.048, 14.79], [1.483, 8.136, 12.034], [0.387, 8.388, 18.648], [3.493, 0.532, 19.253], [5.161, 9.802, 19.097], [9.696, 8.466, 16.861], [1.101, 3.085, 17.623], [8.197, 4.467, 17.484], [0.315, 3.544, 20.142], [3.554, 1.69, 15.422]]}, "run_times": ["melt and quench of 2 cells with the learned potential PET-MAD, 64 runs (174 atoms): 2,369 to 5,615 s each on 4 vCPUs (AMD EPYC, Intel Xeon).", "r²SCAN relaxation, 128 runs (174 atoms): 483 to 8,116 s each on 16 vCPUs (AMD EPYC, Intel Xeon).", "HSE06 single point, 4 runs (174 atoms): 619 to 844 s each on 16 vCPUs (AMD EPYC)."]}